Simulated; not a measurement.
{"formula": "Cs3HClF", "space_group": "P2_1/m", "property": "band gap", "method": {"name": "HSE06, without phonons or spin–orbit coupling, but for the values that name the coupling", "program": "dft"}, "notes": ["HSE06's band edges were sought on its k-mesh, at points where the ground state's bands lie at or near their edges, and where its own levels pointed to a narrower gap. So a place that symmetry doesn't fix is usually taken from those bands, and is only rough.", "Coordinates of k are in the reciprocal axes of the conventional cell."], "values": {"band_gap_eV": 4.27, "gap_type": "indirect", "valence_top_at": "near k = (0.5, 0.43, −0.25)", "conduction_bottom_at": "near k = (0.02, 0, −0.27)", "least_direct_gap_eV": 4.35, "least_direct_gap_at": "near k = (0.02, 0.02, −0.18)", "band_gap_with_spin_orbit_eV": 4.27}, "structure": {"cell": {"a": 8.378, "b": 4.87, "c": 10.308, "beta": 109.96}, "sites": [["Cs", "2e", 0.0069, 0.25, 0.3116], ["Cs", "2e", 0.2883, 0.25, 0.9777], ["Cs", "2e", 0.585, 0.25, 0.3759], ["H", "2e", 0.1835, 0.25, 0.6153], ["Cl", "2e", 0.7402, 0.25, 0.7612], ["F", "2e", 0.6471, 0.25, 0.1302]], "relaxed_in": "r²SCAN+rVV10", "starting_structure": "a calculated one from the Alexandria database"}, "ground_state": {"method": "r²SCAN+rVV10", "program": "dft", "energy_above_hull_meV_per_atom": 58, "band_gap_eV": 3.56, "magnetic_order": "none"}, "notes_on_the_results": {"notes": ["Spin–orbit coupling doesn't change the gap in r²SCAN on this structure, and so is taken not to change HSE06's."], "on_the_method": {"known_error": "In our tests on ten ionic halides to which it gave 4 to 6 eV, HSE06 was 1.1 to 2.6 eV narrower than the measured band gap."}}, "run_times": {"this_property": ["HSE06 single point with band energies (12 atoms, 12 k-points, bands at 11 k-points): 18 s on 16 vCPUs (Intel Xeon).", "r²SCAN single point, 2 runs (12 atoms): 11 s (32 k-points) and 20 s (96 k-points) on 4 vCPUs (Intel Xeon).", "r²SCAN single point with band energies, 2 runs (12 atoms, 32 k-points): 15 s (bands at 79 k-points) and 15 s (bands at 75 k-points) on 16 vCPUs (Intel Xeon).", "r²SCAN single point with band energies, 2 runs (12 atoms, 32 k-points): 15 s (bands at 20 k-points) and 21 s (bands at 30 k-points) on 4 vCPUs (Intel Xeon).", "r²SCAN+SOC single point with band energies (12 atoms, 32 k-points, with a search for the band edges over many further k-points): 23 s on 16 vCPUs (Intel Xeon).", "Together these used 23 vCPU-minutes.", "Of these, the runs added for a study of the band edges with spin–orbit coupling (methods run: r²SCAN, r²SCAN+SOC) used 19 vCPU-minutes.", "A calculation may also rest on runs that weren't added for it."]}}